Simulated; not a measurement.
{"formula": "Hf5Mn4Pd", "space_group": "P4/mmm", "property": "Bader charges", "method": {"name": "r²SCAN, with Bader's analysis of the density", "program": "our DFT code", "known_error": "In our tests on over 100 crystals, our DFT code's and VASP's mean charges of an element differed by 0.01 e in the median, and by about 0.3 e at most, in perchlorates, where our DFT code's match a calculation with all the electrons."}, "notes": ["Sites are numbered by element in the order of the structure's list, and are given only where an element's atoms differ by 0.05 e or more.", "A Bader charge is not an oxidation state: in a salt it's usually smaller, and in an alloy it also counts how the atoms share the space.", "Our own script averages the atoms' charges, and gives any maximum of the density on a bond between two like atoms of a non-metal or metalloid to those atoms.", "Electrons between the atoms, as in an electride, count as an atom's unless the density has a maximum there.", "The values leave out spin–orbit coupling.", "The remaining notes are on the crystal's structure and ground state.", "r²SCAN can give a metal moments that are too large, or that the real one lacks, and can choose the wrong order.", "r²SCAN's large moments on Mn made several metals' volumes over 5% too large in our tests."], "caution": "The crystal's structure or ground state is in some doubt; see the notes after the results.", "structure": {"cell": {"a": 3.193, "c": 16.712}, "sites": [["Hf", "1a", 0, 0, 0], ["Hf", "2g", 0, 0, 0.2138], ["Hf", "2g", 0, 0, 0.3953], ["Mn", "2h", 0.5, 0.5, 0.1091], ["Mn", "2h", 0.5, 0.5, 0.3081], ["Pd", "1d", 0.5, 0.5, 0.5]], "relaxed_in": "r²SCAN", "starting_structure": "a calculated one from the Alexandria database"}, "values": {"mean_charges_e": {"Hf": 1.1, "Mn": -1.02, "Pd": -1.41}, "charges_of_unlike_sites_e": {"Hf1": 0.87, "Hf2": 1.04, "Hf3": 1.27, "Mn1": -0.84, "Mn2": -1.2}, "mean_basin_volumes_Å3": {"Hf": 15.4, "Mn": 18.1, "Pd": 21.0}}, "ground_state": {"method": "r²SCAN", "program": "our DFT code", "energy_above_hull_meV_per_atom": 103, "magnetic_order": "antiferromagnetic", "kind_of_order_is_decided_in_this_method": false}, "notes_on_the_results": {"notes": ["The remaining notes are on the crystal's structure and ground state.", "The magnetic order is undecided, since the lowest states are too close to rank with confidence."]}, "run_times": {"this_property": ["Our DFT code, r²SCAN single point with Bader charges (20 atoms, 256 k-points, spin-polarised): 66 s on 16 vCPUs (Intel Xeon)."]}}